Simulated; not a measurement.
{"formula": "YO(OH)", "space_group": "P2_1/m", "property": "surface energy and band edges", "of": {"face": "(1 0 -1)", "termination": "H, with O at 0.46 Å beneath it as cut"}, "method": {"name": "r²SCAN on a slab, with HSE06 for the band edges that are marked so", "program": "dft", "known_error": "In our tests on ten faces, ionisation energies were on average 0.4 eV off in HSE06 and 0.8 in r²SCAN, and up to 1.1 and 1.7 too low (MgO), and seven faces' affinities 0.3 and 0.4 eV off on average, and up to 0.9 and 1.2; the surface energy is untested."}, "notes": ["The band edges are the crystal's own, and leave out the face's states in the gap.", "The cut breaks 9.0 Y–O (2.27 Å) bonds per nm², for the two new faces together.", "The slab is bare and stoichiometric. A learned potential (PET-OMat) chose its cut and starting positions, from which r²SCAN relaxed it, with its middle held. A reconstruction may have been missed.", "The remaining notes are on the crystal's structure and ground state.", "The gap in r²SCAN is typically 20 to 30% too narrow, by our tests."], "caution": "Some of these results are doubtful; see the notes after them.", "values": {"surface_energy_J_per_m2": 0.72, "ionisation_energy_eV": 5.74, "electron_affinity_eV": 0.96, "ionisation_energy_hse06_eV": 6.43, "electron_affinity_hse06_eV": 0.65, "gap_at_face_eV": 4.64, "empty_surface_states_below_conduction_bottom_eV": 0.14, "tensile_surface_stress_averaged_over_directions_N_per_m": 1.3, "outer_atoms_move_out_from_slab_middle_A": {"H": 0.09}}, "structure": {"cell": {"a": 4.302, "b": 3.639, "c": 5.965, "beta": 108.96}, "sites": [["Y", "2e", 0.1681, 0.25, 0.3111], ["O", "2e", 0.734, 0.25, 0.4493], ["O", "2e", 0.7497, 0.25, 0.9381], ["H", "2e", 0.5198, 0.25, 0.9219]], "relaxed_in": "r²SCAN", "starting_structure": "a calculated one from the Materials Project", "slab": {"atoms": 40, "thickness_A": 19.8, "surface_cell": {"a": 3.64, "b": 6.12, "gamma": 90.0}}}, "ground_state": {"method": "r²SCAN", "program": "dft", "energy_above_hull_meV_per_atom": 0, "magnetic_order": "none"}, "notes_on_the_results": {"notes": ["The lowest of the face's empty states lies only 1.10 eV under the vacuum level, and so may reach well outside the face.", "The remaining notes are on the crystal's structure and ground state.", "Learned potentials relaxed some other structures of this formula and put them higher, and DFT didn't calculate them, so one may still be lower."]}, "run_times": {"this_property": ["The learned potential PET-OMat, first guess at the structure, which DFT may not use (8 atoms): 6 s on 4 vCPUs (AMD EPYC).", "The learned potential PET-OMat, screening and relaxations of candidate slabs, 3 runs (at most 128 atoms): from 50 s (1 face) to 3.6 min (12 faces) on 16 vCPUs (AMD EPYC), summing to 5.6 min.", "r²SCAN relaxation in a fixed cell, 6 runs (cell with vacuum): from 7 s (24 atoms, 15 k-points, 5 steps) to 16 s (40 atoms, 15 k-points, 6 steps) on 16 vCPUs (AMD EPYC), summing to 63 s.", "r²SCAN single point, 9 runs: from 6 s (8 atoms, 150 k-points) to 20 s (24 atoms, 30 k-points, cell with vacuum) on 4 vCPUs (AMD EPYC), summing to 1.8 min.", "r²SCAN single point, 3 runs (cell with vacuum): from 8 s (32 atoms, 30 k-points) to 9 s (40 atoms, 24 k-points) on 16 vCPUs (AMD EPYC), summing to 26 s.", "r²SCAN single point with band energies, 3 runs (cell with vacuum): from 11 s (32 atoms, 30 k-points, bands at 39 k-points) to 24 s (40 atoms, 24 k-points, bands at 33 k-points) on 16 vCPUs (AMD EPYC), summing to 58 s.", "r²SCAN single point with band energies, 2 runs (8 atoms, bands at 1 k-point): 6 s (75 k-points) and 6 s (80 k-points) on 4 vCPUs (AMD EPYC).", "HSE06 single point with band energies (8 atoms, 75 k-points, bands at 4 k-points): 12 s on 16 vCPUs (AMD EPYC).", "HSE06 single point, 3 runs (24 atoms, cell with vacuum): from 19 s to 25 s (both of those: 12 k-points) on 16 vCPUs (AMD EPYC), summing to 67 s.", "Together these used 2.6 vCPU-hours.", "These runs were for 3 cuts of its faces together."]}}